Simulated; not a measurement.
{"formula": "Fe4NiPd2Pt2", "space_group": "C2/m", "property": "orbital make-up of the electronic states", "method": {"name": "r²SCAN, with Löwdin's projections of the states", "program": "our DFT code", "known_error": "In our tests on 61 crystals, our DFT code and VASP agreed within 0.05 eV on a centre and 1 point on a share nine times in ten, but another choice of orbitals often changes a share by 10 to 60% of itself, and typically moves a centre by 0.1 eV, or by 0.3 for an early metal's d and 0.7 for a metal's p."}, "notes": ["Our DFT code projects the states on free atoms' orbitals, made orthogonal by Löwdin's method, and our own script averages over energy, so counts and shares are approximate.", "A shell's centre is the mean energy of the middle 80% of its filled states, over all its element's atoms, and its marks are the means around their 10% and 90% points. Its count includes its share of the bonds, so a formally empty shell has one too.", "Energies are from the Fermi level, and states are counted down to −12 eV. A shell may have gaps between its marks, so its centre is a mean and needn't be a level. Weight in a distant band can pull a mark far out, and the centre too.", "Densities of states are of both spins, and are converged to about 5%, except beside narrow peaks and in dips. Those at the Fermi level are averaged over about 0.1 eV, so beside a steep edge they take in its tail.", "The rest of the states lies in shells that aren't named, such as most elements' outer s, or in no orbital, as between the atoms. Most metals' empty p shells aren't projected on, so their neighbours' counts and shares take in part of that weight.", "These states are calculated without spin–orbit coupling, which would split Pt 5d.", "The remaining notes are on the crystal's structure and ground state.", "r²SCAN puts the magnetic metals Cr, Fe and Co too low in energy beside many of their compounds, so one that has been made can seem unstable, most of all where that element is among its competing phases.", "r²SCAN can give a metal moments that are too large, or that the real one lacks, and can choose the wrong order."], "values": {"filled_shells": {"Fe 3d": {"electrons_per_atom": 6.5, "centre_eV": -3.35, "lower_mark_eV": -5.5, "upper_mark_eV": -0.9}, "Ni 3d": {"electrons_per_atom": 8.8, "centre_eV": -2.18, "lower_mark_eV": -4.2, "upper_mark_eV": -1.0}, "Pd 4d": {"electrons_per_atom": 9.3, "centre_eV": -3.45, "lower_mark_eV": -5.6, "upper_mark_eV": -1.4}, "Pt 5d": {"electrons_per_atom": 9.1, "centre_eV": -3.83, "lower_mark_eV": -5.9, "upper_mark_eV": -1.4}}, "states_at_the_fermi_level_per_eV_per_atom": 0.6, "mean_states_per_eV_per_atom_in_ranges_from_the_fermi_level": {"−1.5 to 0 eV": 0.96, "−0.3 to 0 eV": 0.58, "0 to 0.3 eV": 0.67, "0 to 1.5 eV": 0.85}, "shares_at_the_fermi_level_percent": {"Fe 3d": 50, "Pt 5d": 11, "Ni 3d": 11, "Pd 4d": 9, "the rest": 19}, "states_at_the_fermi_level_per_eV_per_atom_of_its_element": {"Fe 3d": 0.68, "Ni 3d": 0.59, "Pd 4d": 0.23, "Pt 5d": 0.31}}, "structure": {"cell": {"a": 11.538, "b": 3.6, "c": 6.17, "beta": 108.66}, "sites": [["Fe", "4i", 0.2221, 0, 0.3309], ["Fe", "4i", 0.4461, 0, 0.679], ["Ni", "2a", 0, 0, 0], ["Pd", "4i", 0.3386, 0, 0.9899], ["Pt", "4i", 0.1106, 0, 0.6558]], "relaxed_in": "r²SCAN", "starting_structure": "a calculated one from the Alexandria database"}, "ground_state": {"method": "r²SCAN", "program": "our DFT code", "energy_above_hull_meV_per_atom": 65, "magnetic_order": "ferromagnetic"}, "notes_on_the_results": {"notes": ["Within 1.5 eV of the Fermi level the density of states, per eV and atom and averaged over about 0.1 eV, is highest (1.61) at the lower end of that range. Within 1.5 eV of the Fermi level it is lowest (0.55) at −0.35 eV."]}, "run_times": {"this_property": ["Our DFT code, r²SCAN single point with density of states (9 atoms, 600 k-points, 3,971-point k-mesh for the density of states, spin-polarised): 1.9 min on 16 vCPUs (AMD EPYC)."]}}